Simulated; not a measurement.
{"material": "amorphous Ge₅Te₅₅Se₄₀", "nominal_atomic_percent": {"Ge": 5.0, "Se": 40.0, "Te": 55.0}, "how_its_cells_were_made": "A learned potential (a NEP) cooled 6 melts of about 100 atoms (starting temperature 1200 K) at 0.7 K/ps, under 0.3 GPa, and another, PET-MAD, annealed them. VASP, in r²SCAN+rVV10 without spin, then relaxed each glass's atoms and volume at 0 K. The melts were cooled under a load, which was chosen to bring six trial glasses near their measured densities. So fast a quench leaves more disorder than a real glass has, and the composition may really crystallise or unmix.", "cell": "Number 1 of 4. One cell's values scatter about the glass's.", "atoms_in_the_cell": {"Ge": 5, "Se": 40, "Te": 55}, "structure": {"method": "A learned potential's quench, last relaxed in r²SCAN+rVV10 by our DFT code.", "cubic_cell_side_angstrom": 14.974, "positions_angstrom": {"Ge": [[2.37, 9.15, 7.81], [0.98, 3.59, 3.61], [8.47, 3.78, 3.39], [10.47, 1.84, 5.56], [0.39, 6.26, 7.79]], "Se": [[0.08, 2.21, 1.91], [10.67, 9.27, 9.65], [12.93, 10.71, 6.41], [12.35, 1.03, 4.26], [7.32, 3.67, 1.35], [5.14, 12.36, 12.03], [5.44, 8.72, 2.9], [9.61, 9.12, 13.76], [8.06, 11.84, 9.66], [0.82, 9.41, 9.62], [2.9, 0.69, 12.01], [5.65, 9.01, 13.96], [11.73, 8.26, 13.29], [1.3, 6.22, 9.98], [0.16, 4.01, 7.09], [1.89, 11.07, 6.47], [0.48, 2.47, 9.89], [2.09, 5.59, 3.03], [0.45, 13.43, 4.81], [2.43, 2.04, 4.75], [10.49, 4.96, 3.45], [4.77, 3.51, 14.28], [4.85, 0.67, 1.99], [13.59, 14.28, 7.92], [14.54, 7.91, 4.06], [2.31, 14.02, 3.39], [2.01, 7.27, 6.39], [7.84, 14.86, 14.69], [4.55, 9.0, 8.84], [14.0, 4.2, 4.88], [5.4, 2.17, 6.38], [11.21, 1.69, 14.01], [9.73, 8.22, 5.32], [13.22, 7.27, 7.56], [0.31, 8.77, 0.24], [9.95, 0.35, 7.3], [8.56, 1.55, 4.14], [7.33, 5.22, 5.0], [1.87, 12.98, 1.29], [11.89, 3.26, 8.64]], "Te": [[6.78, 6.12, 12.57], [12.79, 11.88, 10.56], [7.29, 3.7, 7.07], [6.55, 3.99, 10.86], [0.56, 7.55, 12.95], [6.99, 13.61, 6.55], [0.31, 0.57, 6.33], [4.51, 5.22, 3.94], [1.32, 12.44, 12.7], [9.06, 8.04, 1.13], [14.12, 10.74, 12.72], [3.08, 3.33, 6.93], [5.8, 1.83, 12.58], [12.37, 8.14, 2.72], [4.64, 10.84, 4.98], [10.5, 12.28, 13.02], [3.1, 10.93, 11.15], [5.38, 14.2, 14.88], [12.49, 7.59, 10.03], [12.96, 12.98, 1.61], [9.6, 2.91, 12.43], [10.15, 1.72, 9.76], [12.68, 3.39, 2.42], [3.62, 5.01, 9.89], [3.6, 14.93, 9.62], [4.25, 7.32, 12.57], [10.46, 5.32, 0.25], [14.01, 14.56, 14.61], [13.63, 3.67, 11.24], [3.17, 2.13, 0.71], [13.12, 5.9, 0.89], [0.56, 0.12, 10.95], [1.81, 5.19, 13.68], [5.29, 6.64, 8.23], [6.81, 10.45, 11.82], [10.9, 5.76, 12.46], [7.35, 11.65, 4.62], [4.34, 12.83, 6.91], [9.22, 12.84, 0.45], [11.05, 10.32, 4.64], [11.61, 13.03, 6.86], [6.32, 0.58, 9.25], [10.91, 4.26, 6.48], [14.66, 3.34, 13.74], [12.03, 14.67, 12.53], [14.97, 11.74, 8.58], [1.27, 9.72, 3.54], [2.73, 8.73, 1.27], [6.19, 6.0, 1.86], [3.73, 11.34, 0.71], [8.55, 7.8, 9.28], [8.07, 14.06, 10.85], [10.92, 14.56, 2.53], [7.84, 8.96, 6.9], [7.1, 10.2, 1.61]]}}, "density": {"method": "The volume that VASP's r²SCAN+rVV10 gave after the learned potential's quench.", "known_error": "It was about 4% under the measured density in 32 chalcogenide glasses and films.", "g_per_cm3": 5.21}, "thermal_conductivity": {"method": "Calculated by the harmonic theory of Allen and Feldman, in r²SCAN+rVV10 without spin, by our plane-wave PAW DFT code. That relaxed the cell's atoms again at its volume, to 0.003 eV/Å, and found its force constants by perturbation theory, at 300 eV and Γ. They were interpolated to 4×4×4 wavevectors. The long-ranged forces of the Born charges are left out in this cell, where the filled and empty levels at that k-point, which may be a defect's, lie within 0.5 eV, and the levels there are smeared by 0.05 eV. A mode's diffusivity sums its couplings to the others by the heat flux, and we gave that sum's delta function a Gaussian's standard deviation of 0.29 meV, which is four spacings of the lower half of the modes. The modes have Bose–Einstein statistics, and the structure is frozen at every temperature. Anharmonicity, the long free paths of sound waves, any electrons' heat and a film's interfaces are left out.", "known_error": "It usually reads low, and it failed its check on changes. For about 35 chalcogenide glasses and films at room temperature, it gave a median of about 0.75 of the measured value, and 0.6 to 1.15 for eight in ten. Most bulk selenides read about 0.7, as did Ge₂Sb₂Te₅, the best-measured film, while one laboratory's films and two Te-rich glasses mostly read high. It followed the changes among bulk Ge–Ga–Se glasses, but among like tellurides it did worse than assuming none. Other temperatures are unchecked, and many such glasses soften or crystallise below 600 K.", "cautions": ["Some of these results are doubtful; see the notes after them."], "at_300_k_w_per_m_k": 0.138, "along_x_y_and_z_at_300_k_w_per_m_k": [0.151, 0.13, 0.132], "by_temperature_w_per_m_k": {"100 K": 0.13, "150 K": 0.135, "200 K": 0.137, "250 K": 0.137, "300 K": 0.138, "400 K": 0.138, "500 K": 0.139, "600 K": 0.139}, "notes_on_the_results": {"cautions": ["In this cell, some interpolated modes away from Γ are imaginary, and are left out."]}}, "notes_on_the_results": {"remarks": ["2 melts gave no relaxation. The relaxation stalled."]}, "run_times": ["r²SCAN+rVV10 relaxation, perturbation theory and Allen–Feldman sums in our DFT code (100 atoms): 2,632 s on 16 vCPUs (AMD EPYC)."]}